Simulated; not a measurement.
{"formula": "TiCo3", "space_group": "Pm-3m", "property": "relaxed structure and formation energy", "method": {"name": "r²SCAN", "program": "dft", "known_error": "On magnetic metals in our tests, it missed measured formation enthalpies by 0.08 eV per atom and volumes by 2% on average."}, "notes": ["A learned potential took the relaxation's first steps, and DFT finished it. No distortion of lower symmetry was looked for, except any that an order of spins or orbitals brings, so the crystal may be unstable against one.", "The hull is built from a list of measured and predicted phases of these elements, in the same method. Most of those were relaxed by a learned potential and then loosely by DFT, which in a few left the potential's cell as it was.", "In our tests the cohesive energies of 22 transition metals missed by 0.4 eV per atom on average, and a compound carries its elements' errors in proportion.", "The states at the Fermi level are averaged over about 0.1 eV.", "The formation energy is relative to ω-Ti (lower in r²SCAN than its usual form) and ferromagnetic fcc Co (lower in r²SCAN than its usual form).", "r²SCAN puts the magnetic metals Cr, Fe and Co too low in energy beside many of their compounds, so one that has been made can seem unstable, most of all where that element is among its competing phases. In our tests, the formation energies of CoSb, Co₂P, Zr₂Co, HfCo₂, FeGe, FeSi and Cr₃Si lay about 0.1 to 0.2 eV per atom above measured ones, but those of Pt's alloys with Cr or Fe (CrPt₃, FePt, FePt₃ and Fe₃Pt) lay about as far below.", "r²SCAN can give a metal moments that are too large, or that the real one lacks, and can choose the wrong order."], "caution": "Some of these results are doubtful; see the notes after them.", "values": {"formation_energy_eV_per_atom": -0.16, "energy_above_hull_meV_per_atom": 44, "cohesive_energy_eV_per_atom": 4.88, "band_gap_eV": 0.0, "states_at_fermi_level_per_eV_per_atom": 0.85, "unenhanced_sommerfeld_coefficient_mJ_per_K2_per_mol_of_atoms": 2.01, "density_g_per_cm3": 8.08, "volume_Å3_per_atom": 11.54, "magnetic_order": "ferrimagnetic", "kind_of_order_is_decided_in_this_method": true, "net_moment_μB_per_formula_unit": 2.83, "dimensions_of_bonding": 3, "is_polar": false, "nearest_neighbours_Å": {"Ti–Co": 2.54}, "neighbours": {"Ti": "12 Co at 2.54 Å [cuboctahedron]", "Co": "4 Ti at 2.54 Å and 8 Co at 2.54 Å [cuboctahedron]"}, "shortest_distances_of_other_pairs_Å": {"Ti–Ti": 3.59}, "lowest_mixture_of_other_formulas": [{"formula": "TiCo", "space_group": "Pm-3m", "share_of_atoms": 0.5, "formation_energy_eV_per_atom": -0.408, "structure_is_from": "the Materials Project"}, {"formula": "Co", "share_of_atoms": 0.5}], "energy_above_that_mixture_meV_per_atom": 44}, "measured": ["Measured at an unlisted temperature: a = 3.614 Å (Aoki, Journal of the Physical Society of Japan 28, 1451, 1970; COD 1523987). The relaxed volume is 2.2% smaller.", "Measured: volume 11.80 Å³/atom (diffraction).", "Measured: volume 11.38 Å³/atom (diffraction)."], "structure": {"cell": {"a": 3.587}, "sites": [["Ti", "1a", 0, 0, 0], ["Co", "3c", 0, 0.5, 0.5]], "relaxed_in": "r²SCAN", "before_relaxation": {"source": "a measured one from the Crystallography Open Database", "space_group": "Pm-3m", "cell": {"a": 3.614}, "sites": [["Ti", "1a", 0, 0, 0], ["Co", "3c", 0, 0.5, 0.5]]}}, "notes_on_the_results": {"notes": ["Learned potentials relaxed some other structures of this formula and put them higher, and DFT didn't calculate them, so one may still be lower. The nearest is in space group P6_3/mmc, and is estimated to lie about 30 meV per atom higher.", "The relaxed crystal is itself among the listed phases, one from the Materials Project, and the Materials Project or the COD lists a sample in its space group."]}, "run_times": {"relaxation_and_ground_state": ["r²SCAN single point, 12 runs: from 1 s (4 atoms, 11×11×11 k-mesh, light settings) to 1.9 min (8 atoms, 1,024 k-points, spin-polarised) on 4 vCPUs, summing to 5.2 min.", "r²SCAN relaxation (4 atoms, 864 k-points, spin-polarised, 5 steps): 33 s on 4 vCPUs (Intel Xeon).", "r²SCAN relaxation, 2 runs (spin-polarised): 37 s (8 atoms, 432 k-points, 6 steps) and 50 s (4 atoms, 4,394 k-points, 5 steps) on 16 vCPUs (AMD EPYC).", "r²SCAN single point with band energies (4 atoms, 4,394 k-points, bands at 176 k-points, spin-polarised): 48 s on 4 vCPUs (Intel Xeon).", "Together these used 50 vCPU-minutes."]}}